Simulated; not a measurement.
{"property": "XPS core-level shifts at a defect", "host": "silicon", "formula": "Si", "space_group": "Fd-3m", "defect": "Bi on a site of Si", "symbol": "Bi_Si(+1)", "charge": 1, "series": ["Core-level shifts of the host's atoms around a guest on a site of Si in silicon"], "method": "Every value is calculated by DFT, and not measured, in the plane-wave PAW program VASP 6.6.1. The cell has 216 sites, on a lattice from r²SCAN in our DFT code, with one mean-value k-point, a cutoff of 320 eV and the PAW files Bi_d and Si_GW. The start is the lowest state of this charge in an earlier search of many sites, shapes and spins, in r²SCAN and HSE06. Its relaxation is in the meta-GGA r²SCAN, as a closed shell. That state's bonds, charges and core levels are used to choose at most three atoms, within 5.5 Å of the defect. On that structure, r²SCAN, the screened hybrid HSE06 and the GGA PBEsol give each one's binding energy as the difference of two total energies (ΔSCF), without and with a whole core hole. Its electron leaves the cell, the valence electrons relax, and the atoms and the other core electrons are held. The hole has no spin, and there is no spin–orbit coupling. Such an energy holds a constant of the PAW file, so only its shift is given, from a reference in the same supercell. Our own code aligns each cell with the perfect one by its far atoms' core levels, and takes out the potential of a charged defect's images, as Kumagai and Oba's point charges (Phys. Rev. B 89, 195205) in the crystal's calculated static permittivity. The warm-ups start from neutral atoms' density, which in a charged cell draws a harmless warning from VASP's mixer (BRMIX).", "definitions": "A positive shift is to a higher binding energy. It's that between two peaks of one sample, with one Fermi level, in the limit of few defects. A defect that moves the Fermi level also moves all the peaks together, which isn't counted. A charged defect's own potential is counted, with no screening by free carriers or by a nearby defect of the other sign. The initial-state part is from the Kohn–Sham core level in the ground state, and the screening part is the rest, which is negative where the electrons screen the hole better than at the reference. The final state is the one that an SCF with a closed shell reached, and there are no satellites, widths or intensities. Few atoms lie beside a dilute defect, so a shift doesn't show that its peak could be seen. A small v is a vacancy.", "lab_check": "This method missed its lab check, whose mark was a mean miss of 25%. On 36 shifts of a host's atom with one or two known bonds changed, r²SCAN's mean miss was 0.63 eV, or 56% of the measured shifts' mean size (59% in HSE06 and 52% in PBEsol). Of the 34 that were measured at 0.3 eV or more, it gave 33 the right sign and 1 almost no shift, but it gave the smaller shift of Si–H in silicon the wrong sign. All are lines of O, C, Si, Ge or As, so no metal's line was checked, and none was measured at a lone defect in a bulk crystal. They are of the same bond at a surface, at an interface or in a film, where its strain, screening and charge differ. Our shift was too large in 13 of the 14 where our defect was charged (mostly O–H), and too small in 15 of the 22 where it was neutral. On 6 shifts between two forms of a guest, mostly in heavily doped or implanted samples, r²SCAN's mean miss was 2.55 eV (89%), with every sign right. Most of that miss is from two shifts in SiO₂ between forms of opposite charge, which it made about 2.5 times too large.", "known_error": "In our tests in r²SCAN, a cell about twice as large moved 35 shifts at 16 charged defects by a mean 0.02 eV (1.5% of their mean size) and at most 0.08, and 12 shifts at 6 neutral ones by a mean 0.04 eV (6%) and at most 0.15, at a deep defect in silicon. A cutoff of 600 eV with harder PAW files for the light elements moved 20 shifts by a mean 0.01 eV (0.7%). Like atoms' core levels in the perfect cells differ by up to 0.04 eV, and mostly by under 0.01, so a shift of under 0.1 eV means little. Searching 61 defects again, with three times the random moves, found a lower state at 7 of their 183 stable charges (4%).", "notes": ["Bi's own line isn't given, as this defect is the reference for Bi's other forms in this crystal.", "With one k-point, atoms that should be alike beside a deep defect in silicon can differ in their places and shifts, and the most shifted of them is the one given. ", "In our tests on a few gas molecules, the frozen core of this PAW file for Si made Si 2p shifts about 10% larger than all-electron ΔSCF's in PySCF with bonds to F or Cl, and about 20% with bonds to O."], "lines": [{"line": "Si 2p", "atom": "Si5", "which": "the Si whose bonds the defect changes most, or one of several such, which is on or near a site of its own, 2.6 Å from the nearest part of the defect", "neighbours_in_r²SCAN": "3 Si at 2.34 Å and 1 Bi at 2.62 Å", "against": "the line of Si in the perfect crystal", "shift_eV": {"r²SCAN": 0.5, "HSE06": 0.53, "PBEsol": 0.47}, "agreement_between_methods": "The three methods agree on the sign. They span 0.06 eV, or 12% of their mean size.", "parts_in_r²SCAN_eV": {"initial_state": 0.6, "screening": -0.1}, "alignment_and_images_included_in_r²SCAN_eV": 0.25, "reference_sites_in_r²SCAN": [{"neighbours": "4 Si at 2.36 Å"}]}], "structure_in_r²SCAN": {"shape": "One Bi lies on a 4-fold site of Si, with 4 Si at 2.62 Å.", "largest_force_eV_per_Å": 0.01, "triplet_above_the_closed_shell_at_this_structure_and_k_point_eV": 1.0, "nearest_and_most_shifted_atoms": {"columns": "atom, x, y and z (Å from the defect's middle), and initial-state shift (eV; Si 2p) from its own site in the perfect crystal, or for one of the defect's own atoms from its reference", "rows": ["Bi1 0.000 0.000 0.000 –", "Si2 -1.507 1.515 -1.515 +0.60", "Si3 1.515 1.515 1.507 +0.60", "Si4 1.515 -1.507 -1.515 +0.60", "Si5 -1.513 -1.514 1.514 +0.60", "Si6 -2.765 -2.766 -0.014 +0.31", "Si7 -2.765 0.014 2.766 +0.31", "Si8 0.014 -2.766 2.766 +0.31", "Si9 -2.764 2.769 0.009 +0.31", "Si10 -2.764 -0.009 -2.769 +0.31", "Si11 -0.008 -2.764 -2.769 +0.31", "Si12 -0.008 2.769 2.764 +0.31", "Si13 2.769 -0.009 2.764 +0.31", "Si14 2.770 -2.764 0.009 +0.31", "Si15 0.017 2.770 -2.770 +0.31", "Si16 2.770 2.770 -0.017 +0.31"]}, "primitive_cell_Å": ["0.0000 2.7221 -2.7221", "-2.7221 -2.7221 0.0000", "0.0000 2.7221 2.7221"], "supercell_matrix": [[-3, -6, -3], [-3, 0, 3], [-3, 0, -3]], "nearest_image_Å": 16.3}, "run_times": ["r²SCAN relaxation in VASP, with core levels and a triplet's single point (216 atoms): 765 s on 16 vCPUs (AMD EPYC).", "r²SCAN relaxation of the perfect cell in VASP, with core levels and Bader charges (216 atoms): 466 s on 16 vCPUs (AMD EPYC).", "r²SCAN single point in VASP, and its Bader charges in critic2 (216 atoms): 447 s on 16 vCPUs (Intel Xeon).", "r²SCAN single points without a core hole and with each, in VASP, from a semilocal warm-up, 2 runs (216 atoms): 488 to 585 s each on 16 vCPUs (AMD EPYC, Intel Xeon).", "HSE06 single point without a core hole, in VASP, from a semilocal warm-up, 2 runs (216 atoms): 1,029 to 1,251 s each on 16 vCPUs (AMD EPYC).", "HSE06 single point with a core hole, in VASP, from a semilocal warm-up, 2 runs (216 atoms): 870 to 1,021 s each on 16 vCPUs (AMD EPYC).", "PBEsol single points without a core hole and with each, in VASP, from a semilocal warm-up, 2 runs (216 atoms): 249 to 297 s each on 16 vCPUs (AMD EPYC, Intel Xeon).", "PBEsol single point without a core hole, in VASP, from a semilocal warm-up (216 atoms): 156 s on 16 vCPUs (AMD EPYC)."]}